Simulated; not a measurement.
{"formula": "Nb2OF8", "space_group": "P2/c", "property": "point defect", "of": {"defect": "N on O's site"}, "method": {"name": "r²SCAN+rVV10 supercell at one k-point, searched from several starting structures in PBEsol, corrected for its size, and set against HSE06's band edges", "program": "VASP 6.6.1, with our DFT code for the band edges and the permittivity, and pydefect 0.10.1 for the correction", "known_error": "Twenty-four acceptors' levels were 0.26 eV from measured ones on average, and mostly too deep; formation energies were 0.5 eV off for Schottky and Frenkel pairs, nearly all in halides, and a like calculation of neutral oxygen vacancies was 0.8 eV off."}, "notes": ["Charges from +3 to −1 were calculated, in a supercell of 88 atoms whose images lie 9.9 Å apart. There, at one mean-value k-point, away from Γ, VASP relaxed 16 defect structures with PBEsol, and then, with r²SCAN+rVV10, the best at each charge that the defect held. A relaxation stops, often at its first step in the second functional, once it is predicted to gain under 4 meV more in the first or 8 meV in the second, and that gain is counted. One that runs out of steps may have up to 50 meV left. The size correction (after Kumagai and Oba) uses a static permittivity of 5.1 to 8.0 by axis.", "Only the nearest neighbours are listed, so longer bonds may be left out.", "The remaining notes are on the crystal's structure and ground state.", "In a wide-gap oxide of Ti, V, Nb, Ta, Mo or W, the gap in r²SCAN+rVV10 is typically 0 to 15% below the measured edge of absorption, by our tests."], "caution": "Some of these results are doubtful; see the notes after them.", "values": {"stable_charges": null, "transition_levels": null, "formation_energy_with_fermi_level_at_valence_band_top_eV": null, "formation_energy_with_fermi_level_in_mid_gap_eV": null}, "structure": {"cell": {"a": 8.514, "b": 4.965, "c": 15.336, "beta": 105.94}, "sites": [["Nb", "4g", 0.036, 0.0937, 0.1538], ["Nb", "4g", 0.422, 0.2376, 0.6197], ["O", "4g", 0.2048, 0.06, 0.6277], ["F", "2e", 0, 0.8149, 0.25], ["F", "2f", 0.5, 0.9249, 0.25], ["F", "4g", 0.0197, 0.4261, 0.0987], ["F", "4g", 0.1374, 0.069, 0.9286], ["F", "4g", 0.1485, 0.2335, 0.2775], ["F", "4g", 0.3273, 0.3804, 0.5074], ["F", "4g", 0.3518, 0.5175, 0.682], ["F", "4g", 0.3656, 0.3508, 0.8595], ["F", "4g", 0.4642, 0.105, 0.081]], "relaxed_in": "r²SCAN+rVV10", "starting_structure": "a calculated one from the Materials Project"}, "ground_state": {"method": "r²SCAN+rVV10", "program": "our DFT code", "energy_above_hull_meV_per_atom": 42, "magnetic_order": "none"}, "notes_on_the_results": {"notes": ["The band edges are HSE06's, by our DFT code, 6.4 eV apart. Aligned by the mean electrostatic potential, HSE06's valence-band top lies 0.87 eV below r²SCAN+rVV10's, and its conduction-band bottom 0.43 eV above r²SCAN+rVV10's, whose gap is 5.08 eV with the supercell's settings. Unless it is said below, a deep level stays put while those edges move, so its depth changes by that edge's shift.", "The defect's levels aren't settled, since at a charge of +3 the whole cell rearranged. Started from the same rearrangement, the perfect supercell gains nothing that matters in PBEsol, so the rearrangement is the defect's own, and reaches too far for this cell.", "The study goes on without counting those runs of the defect, so none of the numbers below is settled. That leaves no calculated state at a charge of +3, though one there may be stable. It may lie far lower, so any formation energy below may be far too high, and any charge beyond those that were calculated is a guess. As the Fermi level rises through the gap, the defect's charge goes from +2 to 0, then −1. (+2/0) isn't settled: it comes out 2.71 eV above the valence-band top and 3.67 eV below the conduction-band bottom, but would move towards the trapped hole's level by as much as that one is too deep, divided by its change of charge. The crossing (+2/−1) doesn't depend on that, and lies 3.08 eV above the valence-band top. (0/−1) lies 3.81 eV above the valence-band top and 2.57 eV below the conduction-band bottom: its hole traps itself on and around one N (one with 2 Nb neighbours). That comes from the closed shell's own orbital, counted from the band edge, which avoids the self-interaction that spreads such a carrier. This level moves with that edge, so HSE06's shift is no part of its depth. A missing state could only deepen the acceptor level.", "At a charge of −1, it has 2 Nb at 1.78 to 1.98 Å, where O had 2 Nb at 1.77 to 2.08 Å. At a charge of +2, with one unpaired electron and 72% of the atoms' spin on one N, it has 1 F at 1.37 Å and 1 Nb at 2.25 Å, where O had 2 Nb at 1.77 to 2.08 Å (of which 1 Nb is now 2.26 Å away), and one F atom has moved 1.6 Å towards the defect's site. At a charge of 0 the defect has the trapped hole. 51% of its orbital is on one N, with 28% on one Nb and 7% on one F nearby. The N's 2 bonds to Nb, of 1.78 to 1.98 Å, lengthen by between 0.08 and 0.14 Å.", "Formation energy, not settled: 2.25 eV with the Fermi level in mid-gap (−3.17 eV at the valence-band top and −0.32 eV at the conduction-band bottom), under the conditions of growth that favour the defect most, with chemical potentials, counted from the elements at 0 K, of −1.03 eV for N and −3.63 eV for O, in equilibrium with N₂ gas at 1000 K and 1 bar, solid NbF₅ from the Materials Project, solid NbOF₃ from our own calculations and solid NbN from the Materials Project. Where the energy is below zero, the defect would form until it had moved the Fermi level. These energies put the crystal 42 meV per atom above its competing phases of other formulas, so it is taken as level with them, which narrows the chemical potentials' range or fixes them.", "At a charge of 0 the defect can capture an electron from the conduction-band bottom, which frees 2.57 eV. Its luminescence isn't settled, since its levels aren't, so these numbers are only for information. The atoms then move, by 3.1 amu^½ Å in mass-weighted distance, and give 1.26 eV to phonons, so the emission peaks at 1.31 eV. Of that relaxation, 0.37 eV is the correction for the cell's size, mostly for the ions' polarisation beyond it. The motion and its forces are only those within the cell. By the forces that set off that motion, the phonons' mean energy is 58 meV, and so the Huang–Rhys factor is 22. That makes the band 0.64 eV wide at half its height in the cold, and 0.71 eV at 300 K. The two states' parabolas cross 0.34 eV up, which is the classical barrier to capture without light. Any error in HSE06's gap passes into these energies.", "At a charge of +3 and +2 at least one starting structure didn't settle, or rearranged the whole cell, and is left out.", "These further numbers aren't settled. A state at a charge of +3 isn't counted, since the whole cell rearranged. If it is counted, then by r²SCAN+rVV10's own states, at +3, +2, +1, 0 and −1, without the trapped one, (+3/+2) lies 2.18 eV above the valence-band top.", "The remaining notes are on the crystal's structure and ground state.", "The crystal's relaxation moved far from the starting structure."]}, "run_times": {"this_property": ["Our DFT code, r²SCAN single point (44 atoms, 18 k-points): 27 s on 4 vCPUs (Intel Xeon 6975P-C).", "Our DFT code, r²SCAN single point (44 atoms, 64 k-points): 20 s on 16 vCPUs (AMD EPYC).", "Our DFT code, r²SCAN single point with band energies, 4 runs (44 atoms): from 12 s (18 k-points, bands at 11 k-points) to 29 s (18 k-points, bands at 60 k-points) on 16 vCPUs, summing to 83 s.", "Our DFT code, HSE06 single point with band energies (44 atoms, 8 k-points, bands at 2 k-points): 2.2 min on 16 vCPUs (AMD EPYC).", "Our DFT code, r²SCAN DFPT Γ-point phonons, permittivity and Born charges with their ground state (44 atoms, 18 k-points, further k-points of its own for the field's response): 3.5 min on 16 vCPUs (Intel Xeon).", "pydefect, finite-size charge corrections, 19 runs: 2 to 4 s each on 4 vCPUs (AMD EPYC), summing to 50 s.", "Its runs, timed or not, include those on the perfect crystal, and any on an element, but not those behind its hull of competing phases."]}}